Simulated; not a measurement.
{"formula": "Ba2OF2", "space_group": "Ibam", "property": "orbital make-up of the electronic states", "method": {"name": "r²SCAN, with Löwdin's projections of the states", "program": "our DFT code", "known_error": "In our tests on 61 crystals, our DFT code and VASP agreed within 0.05 eV on a centre and 1 point on a share nine times in ten, but another choice of orbitals often changes a share by 10 to 60% of itself, and typically moves a centre by 0.1 eV, or by 0.3 for an early metal's d and 0.7 for a metal's p."}, "notes": ["Our DFT code projects the states on free atoms' orbitals, made orthogonal by Löwdin's method, and our own script averages over energy, so counts and shares are approximate.", "A shell's centre is the mean energy of the middle 80% of its filled states, over all its element's atoms, and its marks are the means around their 10% and 90% points. Its count includes its share of the bonds, so a formally empty shell has one too.", "What a shell has below the lowest energy that is counted, as in the 2s bands of N, O and F, is left out, so its count can be short.", "Energies are from the valence-band top, and states are counted down to −12 eV, or −17 for Ba 5p. A shell may have gaps between its marks, so its centre is a mean and needn't be a level. Weight in a distant band can pull a mark far out, and the centre too.", "The shares of the highest filled and the lowest empty state are means over any states that are degenerate with them. Those within 0.3 eV can differ, since a flatter band nearby can outweigh that state.", "The empty d shell of Ba is projected on for the shares, and not for the counts.", "The d shell of Ba is wide enough to take in part of the neighbours' states, so its weight in the filled states can be too high.", "These states are calculated without spin–orbit coupling, which would split Ba 5p.", "The remaining notes are on the crystal's structure and ground state.", "The gap in r²SCAN is typically 20 to 30% too narrow, by our tests."], "caution": "Some of these results are doubtful; see the notes after them.", "values": {"filled_shells": {"Ba 5p": {"electrons_per_atom": 5.9, "centre_eV": -10.59, "lower_mark_eV": -11.1, "upper_mark_eV": -9.4}, "O 2p": {"electrons_per_atom": 5.5, "centre_eV": -0.25, "lower_mark_eV": -1.5, "upper_mark_eV": -0.1}, "F 2p": {"electrons_per_atom": 5.8, "centre_eV": -3.29, "lower_mark_eV": -3.6, "upper_mark_eV": -2.9}}, "shares_within_0.3_eV_of_the_valence_band_top_percent": {"O 2p": 79, "Ba 5d": 12, "F 2p": 2, "the rest": 7}, "shares_within_0.3_eV_of_the_conduction_band_bottom_percent": {"Ba 5d": 8, "F 2p": 1, "O 2p": 1, "the rest": 90}, "shares_of_the_highest_filled_state_percent": {"O 2p": 87, "Ba 5d": 9, "F 2p": 1, "the rest": 3}, "shares_of_the_lowest_empty_state_percent": {"Ba 5d": 6, "the rest": 94}}, "structure": {"cell": {"a": 6.953, "b": 9.904, "c": 6.427}, "sites": [["Ba", "8j", 0.2278, 0.1088, 0], ["O", "4a", 0, 0, 0.25], ["F", "8j", 0.1135, 0.362, 0]], "relaxed_in": "r²SCAN", "starting_structure": "a calculated one from the Open Quantum Materials Database"}, "ground_state": {"method": "r²SCAN", "program": "our DFT code", "energy_above_hull_meV_per_atom": 96, "magnetic_order": "none"}, "notes_on_the_results": {"notes": ["The highest energy at which Ba 5p holds most of the states is −9.63 eV, and the next band begins 5.65 eV above that.", "The rest of the states lies in shells that aren't named, such as most elements' outer s, or in no orbital, as between the atoms. At the conduction-band bottom it is so large that the named shells are a poor description. Most metals' empty p shells aren't projected on, so their neighbours' counts and shares take in part of that weight.", "The remaining notes are on the crystal's structure and ground state.", "Another structure of this formula, one from Alexandria in space group Ibam too but with its atoms arranged differently, lies 21 meV per atom below the crystal."]}, "run_times": {"this_property": ["Our DFT code, r²SCAN single point with density of states, 2 runs (10 atoms, 5×5×5 k-mesh, 11×11×11 k-mesh for the density of states): 23 to 40 s each on 16 vCPUs (Intel Xeon).", "Of these, the runs added for the analysis of the shells (methods run: r²SCAN) used 6.1 vCPU-minutes.", "Of these, the runs added for the analysis of the band edges (methods run: r²SCAN) used 11 vCPU-minutes.", "A calculation may also rest on runs that weren't added for it."]}}